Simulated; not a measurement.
{"material": "amorphous Al₆₀Si₂₃Ta₁₇ oxide", "nominal_atomic_percent": {"Al": 21.54, "O": 64.09, "Si": 8.26, "Ta": 6.1}, "how_its_cells_were_made": "The learned potential PET-MAD-S 1.6 cooled 6 melts of about 101 atoms (starting temperature 3400 to 4200 K) at 75 to 91 K/ps, with its pressure corrected to DFT's, to 45% of their starting temperature, and then to 300 K in a few ps. VASP, in r²SCAN+rVV10 without spin, then relaxed each glass's atoms and volume at 0 K. Springs kept the hot anions from pairing. So fast a quench leaves more disorder than a real glass has, and the composition may really crystallise or unmix.", "cell": "Number 4 of 6. One cell's values scatter about the glass's.", "atoms_in_the_cell": {"Al": 21, "O": 65, "Si": 8, "Ta": 7}, "structure": {"method": "A learned potential's quench, last relaxed in r²SCAN+rVV10 by our DFT code.", "cubic_cell_side_angstrom": 10.809, "positions_angstrom": {"Al": [[9.09, 0.42, 7.86], [4.53, 10.72, 0.42], [9.1, 6.32, 4.17], [1.42, 0.54, 10.62], [7.14, 10.74, 5.66], [4.18, 10.62, 5.9], [0.37, 8.7, 3.16], [3.16, 7.6, 4.61], [3.73, 8.65, 9.0], [5.83, 0.11, 8.23], [9.73, 10.71, 5.13], [5.92, 5.73, 4.23], [6.45, 1.93, 0.32], [8.25, 1.6, 3.02], [9.52, 3.26, 8.63], [9.14, 8.12, 6.89], [7.27, 5.83, 6.56], [3.69, 2.27, 7.64], [9.27, 0.96, 0.14], [5.74, 8.48, 5.53], [0.31, 0.85, 2.61]], "O": [[6.45, 3.67, 10.51], [7.48, 6.07, 3.34], [8.24, 10.64, 2.53], [0.1, 8.08, 6.78], [4.56, 9.33, 1.78], [7.33, 8.11, 1.58], [2.01, 2.09, 7.36], [0.87, 5.95, 0.16], [8.12, 1.93, 1.06], [9.96, 7.63, 3.51], [3.69, 2.64, 4.76], [2.48, 8.05, 10.29], [0.21, 3.89, 1.47], [0.07, 0.94, 0.91], [6.23, 0.18, 0.97], [3.41, 4.06, 0.82], [2.14, 8.39, 3.41], [0.62, 10.36, 9.47], [6.71, 4.46, 5.42], [4.25, 0.62, 7.5], [1.5, 6.53, 8.4], [7.94, 3.51, 7.97], [6.1, 6.83, 5.65], [1.83, 1.72, 2.94], [5.58, 0.88, 5.2], [9.94, 4.3, 9.88], [8.36, 0.94, 4.76], [1.06, 2.52, 5.08], [2.76, 10.49, 0.58], [10.5, 3.34, 7.23], [6.24, 5.39, 8.07], [0.03, 10.36, 3.8], [10.56, 7.89, 9.87], [4.35, 6.6, 3.77], [4.08, 3.21, 9.13], [5.58, 5.66, 1.51], [7.62, 7.39, 7.79], [6.3, 1.5, 9.33], [2.24, 6.85, 5.84], [6.75, 2.42, 3.4], [7.14, 6.61, 10.25], [9.42, 1.56, 9.23], [10.0, 2.11, 3.16], [8.66, 9.48, 5.81], [4.1, 8.94, 5.23], [4.77, 10.02, 9.58], [5.03, 7.53, 8.85], [8.79, 6.49, 5.89], [9.29, 9.51, 8.25], [10.43, 0.8, 6.59], [5.21, 2.98, 6.95], [0.84, 9.06, 1.49], [2.67, 0.3, 5.11], [7.45, 0.61, 7.33], [4.55, 1.77, 0.5], [6.52, 9.41, 4.21], [5.01, 4.29, 3.58], [3.06, 6.78, 1.55], [2.1, 2.08, 10.29], [2.16, 4.61, 3.27], [2.64, 8.74, 7.65], [9.06, 10.06, 10.71], [9.11, 5.6, 1.16], [10.1, 4.86, 4.0], [5.9, 9.68, 6.78]], "Si": [[1.16, 7.09, 9.87], [10.41, 4.96, 0.42], [2.43, 1.71, 4.46], [3.48, 2.81, 10.61], [1.59, 7.59, 7.11], [6.46, 6.87, 8.82], [0.6, 2.19, 6.66], [10.13, 9.43, 9.67]], "Ta": [[2.7, 8.64, 1.48], [6.71, 9.67, 2.32], [3.76, 5.21, 2.29], [6.24, 3.44, 8.67], [0.47, 3.71, 3.3], [5.63, 2.87, 4.84], [7.31, 6.25, 1.28]]}}, "density": {"method": "The volume that VASP's r²SCAN+rVV10 gave after the learned potential's quench.", "known_error": "It was 4% from the measured density (root mean square) in 45 oxide glasses and dense films.", "g_per_cm3": 4.07}, "thermal_conductivity": {"method": "Calculated by the harmonic theory of Allen and Feldman, in r²SCAN+rVV10 without spin, by our plane-wave PAW DFT code. That relaxed the cell's atoms again at its volume, to 0.003 eV/Å, and found its force constants by perturbation theory, at 500 eV and Γ. They were interpolated to 4×4×4 wavevectors, with the long-ranged forces of the Born charges. A mode's diffusivity sums its couplings to the others by the heat flux, and we gave that sum's delta function a Gaussian's standard deviation of 1.4 meV, which is four spacings of the lower half of the modes. The modes have Bose–Einstein statistics, and the structure is frozen at every temperature. Anharmonicity, the long free paths of sound waves, any electrons' heat and a film's interfaces are left out.", "known_error": "It usually reads low, and it failed its check on films. For about 55 bulk oxide glasses at room temperature, it gave a median 0.8 of the measured value, and 0.65 to 1.1 for eight in ten. About a quarter of those were measured as diffusivities, which we multiplied by our own heat capacities. For 19 oxide and nitride films the median was 0.8 too, but that range was 0.5 to 1.6, and it predicted the changes between one laboratory's films no better than assuming none. In–Zn and In–Ga–Zn oxides read 0.45 to 0.75, and no oxide of Hf or Zr could be checked. Other temperatures are nearly unchecked, and the cold values can be much lower still, as Si₃N₄'s was at 100 K.", "at_300_k_w_per_m_k": 0.874, "along_x_y_and_z_at_300_k_w_per_m_k": [0.985, 0.766, 0.871], "by_temperature_w_per_m_k": {"100 K": 0.39, "150 K": 0.571, "200 K": 0.704, "250 K": 0.802, "300 K": 0.874, "400 K": 0.97, "500 K": 1.03, "600 K": 1.06}}, "dielectric_response": {"method": "Perturbation theory in r²SCAN+rVV10 by our DFT code, on a shifted 2×2×2 mesh, with the ions' part from the harmonic modes at Γ. One soft mode can dominate that part in a cell.", "known_error": "These weren't themselves checked against measurements. In 356 oxide cells both constants were a median 2% above those of a method in VASP, whose static constant erred by about 25% against measured oxides. That one was 1.6 to 1.8 times too high for five of nine films with much La or Zr, and only 0.4 to 0.6 of the four highest measured constants, those of Nb₂O₅, SrTa₂O₆, LaLuO₃ and a bismuth borate.", "electronic_dielectric_constant": 2.97, "static_dielectric_constant": 8.35, "mean_born_charges_e": {"Al": 2.84, "O": -1.93, "Si": 3.37, "Ta": 5.56}}, "run_times": ["r²SCAN+rVV10 relaxation, perturbation theory with a field and Allen–Feldman sums in our DFT code (101 atoms): 402 s on 16 vCPUs (AMD EPYC)."]}